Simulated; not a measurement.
{"fragment": "Ni(CO)4", "formula": "NiC4O4", "covered_by": "Ni*, 18 in the cell, or 15.6 a nm²", "face": "NiSi₂(111)", "about": "Part of a network of reactions for the thermal atomic layer deposition of NiSi2 on itself. The slab was cut from the crystal at rev-vdW-DF2's lattice (a = 5.437 Å), and is 10.9 Å thick, with its lowest 50% of atoms held and Si outermost. In rev-vdW-DF2 it had the lowest surface energy of 18 endings of 9 low-index faces that aren't polar, each in its smallest cell, at chemical potentials midway between those of the film's equilibria with its two neighbouring solids. In rev-vdW-DF2's tests of this slab with Cl, CO and an adatom, a finer k-mesh than the energies' moved an energy of adsorption by up to 0.02 eV (2.5%), a wider cell (where the site was the same) by 0.009 eV (1.1%), and more held layers by 0.01 eV (1.2%), where the percentages are of those energies' mean size.", "method": "Plane-wave PAW DFT in our DFT code. rev-vdW-DF2 made the structures and vibrations, from starts that learned potentials proposed, and r²SCAN+rVV10, optB88-vdW and RPBE are single points on those structures. optB88-vdW is close kin to rev-vdW-DF2, so their agreement shows little. RPBE has no dispersion, so it binds large fragments too weakly, to the slab and to each other. A star marks what is adsorbed. Energies are electronic, with no zero-point energy unless they say so. PET-MAD ran with D3 dispersion. The slab is Ni36Si72, with its lowest 54 atoms held, in a cell of 1.15 nm² by 30 Å, with a dipole correction. Its k-mesh is 2×2 shifted for structures and 3×3 shifted for energies, which are extrapolated from a Gaussian smearing of 0.2 eV. Each energy had a search for lower electronic states. rev-vdW-DF2's also tested for a magnet, and the other methods have spin only where it found one. But r²SCAN+rVV10, which favours magnets, was tried with spin on this layer in any case. In a bond or a structure the slab's atoms are marked (s) and the layer's (l), and z is from the slab's highest atom under the layer alone. Atoms count as bonded within 1.22 times the sum of their covalent radii plus 0.1 Å, and hollows of different stacking aren't told apart. Wavenumbers are with the slab held still, so by the reduced mass the stretch of a bond to one of its atoms is too low, by up to about half where that atom is much the lighter. The layer is held still too, so the stretch of a heavy atom's bond to one of its light atoms can be several times too low. The layer serves as the surface. Its atoms stay near their places in the lowest arrangement found in which all touch the slab, and none of the slab's moves by over about 1.8 Å. Each energy is taken against that layer alone. Whatever the equation names is added to the whole layer. Whether such a layer would form, or last at a process's temperature, isn't tested here.", "the_layer_alone_in_rev-vdW-DF2": {"copies_by_their_bonds": {"Ni to 3 Ni and 4 Si": 9, "Ni to 1 Ni and 3 Si": 9}, "contacts_of_bonding_length_between_copies": {"Ni–Ni": 27}, "it_rebuilds_the_face": "It moves atoms of the slab by up to about 1.4 Å."}, "known_errors": ["Against 9 binding energies of H, O and small molecules on Ru, Rh and Ir, derived from measurements, the mean absolute error was 0.33 eV (29% of the mean size) in rev-vdW-DF2, 0.49 (43%) in r²SCAN+rVV10, 0.33 (29%) in optB88-vdW and 0.29 (25%) in RPBE. In rev-vdW-DF2, all of them were too strong. RPBE's error is mostly that of NH₃ and two alkanes, which it binds too weakly or not at all. In rev-vdW-DF2, 7 differences between them of over 0.2 eV (0.61 on average) were 25% off, and 100% had the right sign. So rev-vdW-DF2 missed our pass mark (0.2 eV and 25%, with differences under 50% off and 85% right in sign). Trends between faces are barely tested. No measured case had a halogen, a precursor or a large ligand, or was on Mo or a compound.", "In all 26 whole reactions that were checked against tabulated enthalpies (of metal halides, carbonyls and RuO₄), all four methods put the way from the gaseous precursor to the film too far uphill, by a mean 1.6 to 1.9 eV a molecule (47% to 57% of the mean size). Their spread doesn't show this error, and how it's shared among the steps is unknown.", "That check is of clean faces. Among spectators only two values were checked, water's binding among O on Ru and CO's barrier to burning among O on Rh (with 0.44 of a layer, against the measured 0.5), and the mean absolute error was 0.18 eV (20% of the mean size) in rev-vdW-DF2, 0.33 (37%) in r²SCAN+rVV10, 0.18 (21%) in optB88-vdW and 0.27 (30%) in RPBE. These are too few for a pass.", "A lower arrangement may exist. A fragment that is no step's reactant has seldom had such a start.", "Of 161 random states and tops on covered faces, a search twice as long from another seed found one lower by over 0.1 eV for 29 (18%), by 1.12 eV at most, and only a higher one for 25. It found one for 1 of the 2 that had none.", "In 14 random cases with no spin in the narrower cells, VASP's r²SCAN+rVV10 gave the saddles' heights over their two ends within 0.008 eV of this program's on average (1.0% of their mean size), and 0.04 eV at worst."], "search": "The learned potential PET-MAD relaxed 112 starts, and then 96 changes to the lowest. The starts brought the free molecule down onto the layer, and as that could bond its centre to the surface, 72 more were docked. Another learned potential relaxed the lowest again, with more starts. DFT relaxed 5 of the proposed structures.", "reaction": "Ni(CO)4(g) → Ni(CO)4*", "its_energy_eV": {"covered": {"rev-vdW-DF2": -1.14, "r²SCAN+rVV10": -1.51, "optB88-vdW": -1.14, "RPBE": 0.08, "range": "1.59 eV, 164% of their mean size (0.37 eV without RPBE)", "signs": "differ, but only by RPBE's"}, "clean": {"rev-vdW-DF2": -0.37, "r²SCAN+rVV10": -0.43, "optB88-vdW": -0.5, "RPBE": 0.2}}, "rise_from_the_clean_face_eV": {"rev-vdW-DF2": -0.77, "r²SCAN+rVV10": -1.09, "optB88-vdW": -0.64, "RPBE": -0.12, "range": "0.97 eV, 148% of their mean size (0.45 eV without RPBE)", "signs": "agree"}, "in_rev-vdW-DF2": {"bonded": "Ni to 1 Ni; C to 1 Ni; O to 1 Ni", "bonded_on_the_clean_face": "no bond to the slab", "bonds_to_the_slab_Å": {"Ni1–Ni(l)": [2.58], "C6–Ni(l)": [1.84], "O7–Ni(l)": [2.08]}, "own_bonds_Å": {"Ni1–C2": 1.81, "C2–O3": 1.15, "Ni1–C4": 1.81, "C4–O5": 1.15, "Ni1–C6": 1.94, "C6–O7": 1.21, "Ni1–C8": 1.79, "C8–O9": 1.17}, "bader_charge_e": -0.47, "bader_charges_e": {"Ni1": 0.56, "C2": 0.97, "O3": -1.1, "C4": 0.97, "O5": -1.11, "C6": 0.67, "O7": -1.14, "C8": 0.88, "O9": -1.16}, "work_function_eV": {"the_layer_alone": 4.96, "with_it": 4.91}, "wavenumbers_cm-1": "15 37 46 52 56 87 90 113 123 135 281 284 330 338 399 412 442 445 450 456 480 488 558 1617 1888 2026 2061", "structure_Å": "Ni1 0.00 0.00 3.27; C2 -1.43 -0.27 4.35; O3 -2.33 -0.43 5.03; C4 1.27 1.11 3.93; O5 2.08 1.82 4.33; C6 -0.87 1.28 2.11; O7 -1.50 2.29 2.31; C8 0.74 -1.59 2.90; O9 1.23 -2.63 2.72; Ni(l) -0.29 0.24 0.71; Ni(l) -2.14 3.36 0.63"}, "notes": ["Ni(CO)4* is bound differently on the clean face (no bond to the slab), so the two faces' values are of unlike states."], "doubts": ["Some of these results are doubtful; see the notes after them."], "notes_on_the_results": {"doubts": ["In rev-vdW-DF2 2 of 5 starts of Ni(CO)4* didn't stay as they were. The lowest of those became Ni(CO)3* + CO*, 2.04 eV below the given state, which may be short-lived.", "On PET-MAD 49 of 112 starts of Ni(CO)4* broke up, so it may split as it lands. Its state is only the lowest that stayed whole."]}, "run_times": ["a search for a fragment's layers with the learned potential PET-MAD (135 atoms): 3,081 s on 16 vCPUs (AMD EPYC).", "anneals by molecular dynamics, and relaxations with a learned potential, and not DFT (126 atoms): 50 s on one shared H100.", "relaxations with a learned potential, and not DFT, 2 runs (126 to 135 atoms): 1 to 30 s each on one shared H100.", "rev-vdW-DF2 relaxation of a slab in our DFT code, 8 runs (126 to 135 atoms): 156 to 627 s each on 16 vCPUs (AMD EPYC, Intel Xeon).", "rev-vdW-DF2 single point on a slab in our DFT code, with a search for lower electronic states, 4 runs (126 to 135 atoms): 41 to 903 s each on 16 vCPUs (AMD EPYC, Intel Xeon).", "a search for a fragment's poses with the learned potential PET-MAD (135 atoms): 2,509 s on 16 vCPUs (AMD EPYC).", "r²SCAN+rVV10 single point on a slab in our DFT code, with a search for lower electronic states, 2 runs (126 to 135 atoms): 254 to 452 s each on 16 vCPUs (AMD EPYC, Intel Xeon).", "optB88-vdW single point on a slab in our DFT code, with a search for lower electronic states, 2 runs (126 to 135 atoms): 79 to 110 s each on 16 vCPUs (AMD EPYC, Intel Xeon).", "RPBE single point on a slab in our DFT code, with a search for lower electronic states, 2 runs (126 to 135 atoms): 60 to 136 s each on 16 vCPUs (AMD EPYC, Intel Xeon).", "r²SCAN+rVV10 single point on a slab in our DFT code, with a search for lower electronic states, 2 runs (126 to 135 atoms): 729 to 874 s each on 32 vCPUs (Intel Xeon).", "rev-vdW-DF2 force constants of an adsorbate by finite differences in our DFT code, 2 runs (135 atoms): 938 to 1,037 s each on 16 vCPUs (AMD EPYC, Intel Xeon)."]}